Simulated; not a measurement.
{"step": "Mo((CH3)3CNH)((CH3)3CN)(NH2)* → Mo((CH3)3CN)(NH2)* + (CH3)3CNH*", "face": "β-Mo₂N(001)", "about": "Part of a network of reactions for the thermal atomic layer deposition of Mo2N on itself. The slab was cut from the crystal at rev-vdW-DF2's lattice (a = 4.244, c = 7.987 Å), and is 10.3 Å thick, with its lowest 67% of atoms held and Mo and N outermost. In rev-vdW-DF2 it had the lowest surface energy of 12 endings with the film's own formula, of 8 low-index faces that aren't polar, each in its smallest cell. In rev-vdW-DF2's tests of this slab with Cl, CO and an adatom, a finer k-mesh than the energies' moved an energy of adsorption by up to 0.03 eV (1.3%), a wider cell (where the site was the same) by 0.01 eV (0.4%), and more held layers by 0.01 eV (0.6%), where the percentages are of those energies' mean size. In rev-vdW-DF2 3.5% of the bulk crystal's phonon modes are imaginary, down to 125i cm⁻¹, so it may distort, though this slab didn't. By that functional's static energies this ending would take up more N wherever the film is stable, so a lone fragment here binds to a face that would probably be partly covered. Vibrations are taken on a rigid slab, so by the reduced mass the stretch of a bond to one of its N, other than H's, can be a quarter or more too low. The film is taken to be this form of the crystal, though it may grow in another, or be amorphous.", "method": "Plane-wave PAW DFT in our DFT code. rev-vdW-DF2 made the structures and vibrations, from starts that learned potentials proposed, and r²SCAN+rVV10, optB88-vdW and RPBE are single points on those structures. optB88-vdW is close kin to rev-vdW-DF2, so their agreement shows little, and RPBE has no dispersion, so it binds large fragments too weakly. A star marks what is adsorbed. Each fragment is alone in its cell on a clean face, where a film that grows is crowded and rough. Energies are electronic, with no zero-point energy unless they say so. The slab is Mo108N54, with its lowest 108 atoms held, in a cell of 1.62 nm² by 27.5 Å, with a dipole correction. Its k-mesh is 2×2 shifted for structures and 2×2 shifted for energies, which are extrapolated from a Gaussian smearing of 0.2 eV. Each energy had a search for lower electronic states. rev-vdW-DF2's also tested for a magnet, and the other methods have spin only where it found one. Wavenumbers are with the slab held still, so by the reduced mass the stretch of a bond to one of its atoms is too low, by up to about half where that atom is much the lighter. Reactants and products are each at their lowest found, and apart, from runs that aren't among those timed here. Atoms count as bonded within 1.22 times the sum of their covalent radii plus 0.1 Å, and hollows of different stacking aren't told apart.", "search": "The learned potential PET-MAD began 18 scans and 40 guesses with the bonds half made, and refined the lowest, which it also tried at 24 other places. Another learned potential climbed from 32 copies of the lowest tops. DFT tried 3 of the lowest paths, and a lower one may exist. Moves between sites and conformers are taken to be faster than the step. One calculator jumped between all these structures, which is the likely cause of any warning on its trajectory's energy.", "known_errors": ["Against 15 barriers of small molecules on Ru, Rh, Ir and NiAl, derived from measurements (three are those of functionals that match molecular beams, one of them RPBE), the mean absolute error was 0.41 eV (46% of the mean size) in rev-vdW-DF2, 0.50 (55%) in r²SCAN+rVV10, 0.35 (39%) in optB88-vdW and 0.16 (18%) in RPBE. On average rev-vdW-DF2 put the 7 from the gas 0.56 eV (77%) too low, the 5 splittings on the surface 0.29 eV (31%) too low and the 3 recombinations 0.28 eV (22%) too high. In rev-vdW-DF2, 29 differences between them of over 0.2 eV (0.87 on average) were 58% off, and 86% had the right sign. So rev-vdW-DF2 missed our pass mark (0.2 eV and 25%, with differences under 50% off and 85% right in sign). RPBE met it. Trends between faces are barely tested. No measured case had a halogen, a precursor or a large ligand, or was on Mo or a silicide.", "In all 26 whole reactions that were checked against tabulated enthalpies (of metal halides, carbonyls and RuO₄), all four methods put the way from the gaseous precursor to the film too far uphill, by a mean 1.6 to 1.9 eV a molecule (47% to 57% of the mean size). Their spread doesn't show this error, and how it's shared among the steps is unknown.", "A random 162 steps were searched again on PET-MAD alone, about three times as hard and from another seed. In rev-vdW-DF2 its top was over 0.1 eV lower (about 14% of a typical barrier) in 24, and that much higher in 11. Only 10 of the lower ones were converged saddles that lead to the products, and those were at most 0.5 eV lower.", "As a test of the program alone, VASP made r²SCAN+rVV10 single points on the same structures for 1099 steps of smaller fragments without spin. Its barriers differed from our DFT code's by a mean 0.004 eV (0.6% of their mean size), and by at most 0.03."], "outcome": "The top is a saddle that was converged on DFT's forces, with a negative curvature along its mode. DFT relaxations from its two sides gave the structures before and after it. Those could stop at 0.05 eV/Å, so either may be a shelf and no true minimum.", "top_above_the_reactants_eV": {"r²SCAN+rVV10": 0.69, "optB88-vdW": 0.56, "RPBE": 0.51}, "reaction_energy_eV": {"rev-vdW-DF2": -0.09, "r²SCAN+rVV10": -0.08, "optB88-vdW": -0.07, "RPBE": -0.09, "range": "0.02 eV, of values near zero (0.02 eV without RPBE)", "signs": "agree"}, "rates": {"about": "By transition-state theory, at kT/h over the highest in free energy of the top and the two sides, with no tunnelling, diffusion or count of equivalent paths. Where two fragments meet, a constant is per site, and is to be multiplied by both coverages. The adsorbate's atoms vibrate harmonically on a rigid slab, with imaginary modes and those under 50 cm⁻¹ raised to that, which understates the entropy of what is loosely bound.", "°C": [200, 300, 400], "forward": {"rev-vdW-DF2_zero_point_change_to_the_top_eV": -0.06, "rev-vdW-DF2_prefactor_over_the_top_at_300_°C_per_s": "1.9e+13", "log10_rate_constant_per_s": {"rev-vdW-DF2": [7.1, 8.2, 9.0], "r²SCAN+rVV10": [6.5, 7.8, 8.7], "optB88-vdW": [7.8, 8.8, 9.6], "RPBE": [8.4, 9.3, 10.0], "range": [1.9, 1.5, 1.3], "range_without_RPBE": [1.3, 1.0, 0.9]}}, "backward": {"rev-vdW-DF2_zero_point_change_to_the_top_eV": -0.02, "rev-vdW-DF2_prefactor_over_the_top_at_300_°C_per_s": "6.8e+12", "log10_rate_constant_per_s": {"rev-vdW-DF2": [5.2, 6.6, 7.6], "r²SCAN+rVV10": [4.9, 6.3, 7.3], "optB88-vdW": [6.3, 7.5, 8.3], "RPBE": [6.6, 7.7, 8.5], "range": [1.7, 1.4, 1.2], "range_without_RPBE": [1.4, 1.2, 1.0]}}}, "in_rev-vdW-DF2": {"apart": {"Mo((CH3)3CNH)((CH3)3CN)(NH2)*": "Mo to 4 Mo; N to 1 Mo (×3)", "Mo((CH3)3CN)(NH2)*": "Mo to 4 Mo; N to 1 Mo (×2)", "(CH3)3CNH*": "H to 1 Mo; N to 2 Mo"}, "along_the_path": {"before": {"eV_against_the_top_on_the_structures_mesh": -0.36, "parting_Mo1–N15_Å": 2.18, "bonded": "Mo to 4 Mo; N to 1 Mo (×3)"}, "top": {"eV_against_the_top_on_the_structures_mesh": 0.0, "parting_Mo1–N15_Å": 3.08, "bonded": "Mo to 4 Mo; N to 1 Mo (×3)"}, "after": {"eV_against_the_top_on_the_structures_mesh": -0.38, "parting_Mo1–N15_Å": 3.74, "bonded": "Mo to 4 Mo; N to 2 Mo; N to 1 Mo (×2)"}}, "at_the_top": {"bonds_to_the_slab_Å": {"Mo1–Mo(s)": [2.46, 2.72, 2.8, 3.02], "N15–Mo(s)": [2.07], "N30–Mo(s)": [2.03], "N31–Mo(s)": [2.18]}, "own_bonds_Å": {"C2–C6": 1.54, "C6–C7": 1.53, "C6–C11": 1.54, "C6–N15": 1.47, "C17–C21": 1.54, "C21–C22": 1.54, "C21–C26": 1.54, "Mo1–N30": 1.91, "C21–N30": 1.46, "Mo1–N31": 2.12}, "bader_charge_e": -0.99, "bader_charges_e": {"Mo1": 0.83, "C2": 0.02, "C6": 0.37, "C7": -0.02, "C11": 0.01, "N15": -1.09, "C17": 0.01, "C21": 0.38, "C22": -0.0, "C26": 0.02, "N30": -1.14, "N31": -1.21}, "work_function_eV": {"clean": 4.16, "with_it": 3.29}, "d_band_centre_of_the_bonded_atoms_when_clean_eV": -0.31, "largest_move_of_a_slab_atom_Å": 0.21, "wavenumbers_cm-1": "93i 49 68 73 81 85 103 108 137 172 184 189 200 220 225 228 250 268 281 294 315 332 353 357 364 384 397 447 464 485 507 512 546 551 573 614 657 682 754 772 866 876 888 891 919 922 936 979 985 998 1006 1006 1146 1157 1167 1183 1185 1194 1285 1295 1326 1334 1340 1351 1361 1405 1407 1415 1417 1428 1429 1430 1438 1445 1446 1453 1478 1499 2764 2779 2891 2900 2923 2933 2959 2969 2970 2978 2988 2994 2996 3001 3002 3005 3008 3021 3325 3330 3420", "structure_Å": "Mo1 0.00 0.00 1.60; C2 -2.88 -0.36 4.14; H3 -2.58 0.66 4.43; H4 -1.97 -0.94 3.93; H5 -3.40 -0.81 4.99; C6 -3.79 -0.31 2.90; C7 -4.24 -1.73 2.56; H8 -3.41 -2.35 2.21; H9 -5.07 -1.68 1.81; H10 -4.70 -2.22 3.43; C11 -5.03 0.55 3.23; H12 -5.58 0.14 4.09; H13 -5.71 0.58 2.36; H14 -4.73 1.59 3.46; N15 -3.06 0.31 1.77; H16 -2.75 1.25 2.07; C17 0.43 1.92 4.23; H18 0.59 2.54 5.12; H19 -0.39 1.21 4.46; H20 1.35 1.35 4.04; C21 0.07 2.78 3.00; C22 1.25 3.72 2.71; H23 1.46 4.38 3.57; H24 2.16 3.16 2.47; H25 0.98 4.39 1.86; C26 -1.20 3.59 3.26; H27 -1.45 4.20 2.37; H28 -2.05 2.94 3.49; H29 -1.06 4.28 4.11; N30 -0.13 1.89 1.85; N31 -0.20 -2.08 1.98; H32 0.62 -2.58 2.33; H33 -1.02 -2.46 2.46; Mo(s) -2.45 -0.05 -0.17; Mo(s) 1.71 -0.04 -0.17; Mo(s) -0.32 -2.13 -0.19; Mo(s) -0.31 2.05 -0.17"}}, "notes": ["Whatever has over nine atoms other than H is in a wider cell than the rest. Each energy is taken against its own cell's clean slab."], "doubts": ["Some of these results are doubtful; see the notes after them."], "notes_on_the_results": {"doubts": ["Mo((CH3)3CNH)((CH3)3CN)(NH2)* had the program's warning on its electronic state: density in vacuum.", "Mo((CH3)3CN)(NH2)* had the program's warning on its electronic state: density in vacuum.", "The top had the program's warning on its electronic state: density in vacuum."]}, "run_times": ["a search for a fragment's poses with the learned potential PET-MAD (195 atoms): 1,765 s on 16 vCPUs (AMD EPYC).", "a search for a step's saddles with the learned potential PET-MAD (195 atoms): 4,619 s on 16 vCPUs (Intel Xeon).", "rev-vdW-DF2 search for a saddle and its ends in our DFT code, with the learned potential PET-MAD choosing the steps, 2 runs (195 atoms): 1,315 to 13,274 s each on 16 vCPUs (AMD EPYC).", "rev-vdW-DF2 relaxation of a slab in our DFT code (162 atoms): 446 s on 16 vCPUs (Intel Xeon).", "rev-vdW-DF2 single point on a slab in our DFT code, with a search for lower electronic states, 3 runs (162 to 195 atoms): 73 to 1,132 s each on 16 vCPUs (AMD EPYC, Intel Xeon).", "r²SCAN+rVV10 single point on a slab in our DFT code, with a search for lower electronic states, 2 runs (162 to 195 atoms): 229 to 295 s each on 16 vCPUs (AMD EPYC).", "optB88-vdW single point on a slab in our DFT code, with a search for lower electronic states, 2 runs (162 to 195 atoms): 88 to 190 s each on 16 vCPUs (AMD EPYC, Intel Xeon).", "RPBE single point on a slab in our DFT code, with a search for lower electronic states, 2 runs (162 to 195 atoms): 68 to 74 s each on 16 vCPUs (AMD EPYC).", "searches for saddles and their ends with a learned potential, and not DFT (195 atoms): 40 s on one shared H100.", "rev-vdW-DF2 force constants of an adsorbate by finite differences in our DFT code, 6 runs (195 atoms): 1,771 to 5,155 s each on 16 vCPUs (AMD EPYC, Intel Xeon)."]}